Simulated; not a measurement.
{"formula": "HfZr3O8", "space_group": "P1", "property": "point defect", "of": {"defect": "Nb on Zr's site", "site": ["Zr", "1a", 0.534, 0.9992, 0.501]}, "method": {"name": "r²SCAN supercell at one k-point, searched from several starting structures in PBEsol, relaxed in VASP, given its energies by single points in our DFT code, corrected for its size, and set against HSE06's band edges, with VASP's changes of energy in a larger supercell of 192 atoms", "program": "VASP 6.6.1 for the supercells' structures, with our DFT code for their energies, our DFT code for the band edges and the permittivity, and pydefect 0.10.1 for the correction", "known_error": "Twenty donors' levels were 0.15 eV from measured ones on average, but the seven deeper than 0.1 eV were 0.4 off and the worst 1.4; formation energies were 0.5 eV off for Schottky and Frenkel pairs, nearly all in halides, and a like calculation of neutral oxygen vacancies was 0.8 eV off; those tests had no larger supercell. All those tests but the oxygen vacancies' had VASP's energies for the supercells, and not our DFT code's. The cells weren't relaxed again in our DFT code, which would usually change the energies only slightly. A capture's relaxation and emission peak are more sensitive to that."}, "notes": ["Where Nb has a partly filled d or f shell, its levels are less sure, since r²SCAN misplaces such a shell.", "The remaining notes are on the crystal's structure and ground state.", "The gap in r²SCAN is typically 20 to 30% too narrow, by our tests."], "structure": {"cell": {"a": 5.062, "b": 5.088, "c": 5.276, "alpha": 89.92, "beta": 89.98, "gamma": 89.85}, "sites": [["Hf", "1a", 0, 0, 0], ["Zr", "1a", 0.0015, 0.4996, 0.5627], ["Zr", "1a", 0.534, 0.9992, 0.501], ["Zr", "1a", 0.5339, 0.4999, 0.0624], ["O", "1a", 0.1996, 0.8585, 0.6688], ["O", "1a", 0.2, 0.3551, 0.8999], ["O", "1a", 0.3337, 0.8597, 0.1672], ["O", "1a", 0.3392, 0.361, 0.4006], ["O", "1a", 0.732, 0.7508, 0.8025], ["O", "1a", 0.7329, 0.2495, 0.7626], ["O", "1a", 0.8059, 0.7519, 0.3005], ["O", "1a", 0.807, 0.2502, 0.261]], "relaxed_in": "r²SCAN", "starting_structure": "an ordered model of a disordered alloy, made by putting other elements into a structure from the Materials Project or the Crystallography Open Database and relaxing it with the learned potential PET-OMat"}, "values": {"host_band_gap_eV": 5.54, "stable_charges": [1, 0, -1], "transition_levels": [{"charges": "+1/0", "above_valence_band_eV": 3.96, "below_conduction_band_eV": 1.58}, {"charges": "0/-1", "above_valence_band_eV": 4.39, "below_conduction_band_eV": 1.15}], "formation_energy_with_fermi_level_at_valence_band_top_eV": {"+1": -3.46, "0": 0.5, "-1": 4.89}, "formation_energy_with_fermi_level_in_mid_gap_eV": -0.69, "growth_for_these_energies": {"favours_the_defect": "most", "chemical_potentials_from_elements_at_0_K_eV": {"Nb": -1.34, "Zr": -4.18}, "in_equilibrium_with": ["the phases into which the crystal would decompose, in its place", "solid HfO₂ from the Materials Project", "solid NbO₂ from the Materials Project"]}, "unpaired_electrons": {"+1": 0, "0": 1, "-1": 2}, "capture_of_a_carrier": {"charge_before": 0, "captures": "hole", "zero_phonon_line_eV": 3.96, "relaxation_energy_eV": null, "mean_phonon_energy_meV": null, "huang_rhys_factor": null, "classical_barrier_to_nonradiative_capture_eV": null, "emission_peak_if_radiative_eV": null, "emission_width_at_300_K_eV": null}}, "ground_state": {"method": "r²SCAN", "program": "our DFT code", "energy_above_hull_meV_per_atom": 18, "magnetic_order": "none"}, "notes_on_the_results": {"notes": ["Charges from +1 to −1 were calculated, in a supercell of 96 atoms whose images lie 10.6 Å apart. There, at one mean-value k-point, away from Γ, VASP relaxed 55 defect structures with PBEsol, and then, with r²SCAN, the best at each charge that the defect held. A relaxation stops, often at its first step in the second functional, once it is predicted to gain under 4 meV more in the first or 8 meV in the second, and that gain is counted. One that runs out of steps may have up to 50 meV left. The size correction (after Kumagai and Oba) uses a static permittivity of 21 to 27 by axis. Each of three sites of Zr had its own search through the charges. The numbers here are for the site Zr2, on which the defect costs least in r²SCAN, to within 0.05 eV, at a charge of 0.", "Aligned by the mean electrostatic potential, HSE06's valence-band top lies 0.73 eV below r²SCAN's, and its conduction-band bottom 0.39 eV above r²SCAN's, whose gap is 4.42 eV with the supercell's settings. These values leave out spin–orbit coupling, which hardly changes the ground state's gap. Unless it is said below, a deep level stays put while those edges move, so its depth changes by that edge's shift.", "The formation energies and levels are from single points in our DFT code with r²SCAN, at the same k-point, on the structures that VASP relaxed: the perfect cell's and the defect's at charges of +1, 0 and −1. The elements' energies are our DFT code's too, as the chemical potentials are. The structures, the spins, the orbitals that decide which states count, the changes in the larger supercell and the relaxation that follows a capture are VASP's. So are r²SCAN's own gap and band edges above, and the energy by which the perfect crystal traps a carrier, which therefore compares only roughly with the energies here. Any other structure's energy is VASP's, plus the two codes' difference at the nearest of those charges.", "With r²SCAN, VASP also relaxed the states that are stable or nearly so in a larger supercell, of 192 atoms whose images lie 14.3 Å apart, and corrected them likewise. That changed their energies by 0.00 eV at +1, 0.00 eV at 0 and +0.01 eV at −1. The results include those changes, while the structures, the relaxation that follows a capture and any other state's energy are the first cell's. Counting from the valence-band top, the first cell alone gave (+1/0) at 3.95 eV; (0/−1) at 4.38 eV.", "At a charge of +1, it has 7 O at 1.92 to 2.25 Å, where Zr had 7 O at 2.04 to 2.27 Å. At a charge of 0, with one unpaired electron and 88% of the atoms' spin on one Nb, it has 7 O at 2.04 to 2.26 Å, where Zr had 7 O at 2.04 to 2.27 Å. At a charge of −1, with two unpaired electrons and 87% of the atoms' spin on one Nb, it has 7 O at 2.13 to 2.32 Å, where Zr had 7 O at 2.04 to 2.27 Å.", "These energies put the crystal 18 meV per atom above its competing phases of other formulas, which is within the functional's error, so it is taken as level with them, which narrows the chemical potentials' range or fixes them.", "At a charge of 0 the defect can capture a hole from the valence-band top, which frees 3.96 eV. The energy that the atoms then give to phonons is too sensitive to the small forces that were left on the initial structure, so it isn't given, and nor is what follows from it. Any error in HSE06's gap passes into these energies. The hole is taken from its band's edge, though by this method it first traps itself in this crystal, by 0.47 eV, which would lower the zero-phonon line by as much.", "The levels on the other sites are only for information, and are from r²SCAN's energies in the first supercell, counted from HSE06's valence-band top. On Zr3 it costs as much in mid-gap, and has (+1/0) at 3.97 eV; (0/−1) at 4.37 eV. On Zr1 it costs 0.01 eV more in mid-gap, and has (+1/0) at 3.96 eV; (0/−1) at 4.37 eV.", "O₂ is taken as no richer than at 1000 K and 1 bar, and all else is at 0 K. With the Fermi level less than 3.46 eV above the valence-band top, or less than 0.65 eV below the conduction-band bottom, its energy is below zero, so it would form until it had pushed the Fermi level back.", "Each charge's spin was chosen in PBEsol, at a k-point that splits degenerate levels, so a higher one may be the true one. Only the nearest neighbours are listed, so longer bonds may be left out. An element's sites are numbered in the order in which the structure lists them. HSE06 often makes so wide a gap too narrow, by a few tenths of an eV or, in the widest, by over 2 eV, so levels may lie further from one edge or both than is given, and one just inside the true gap may be missed. The edges' error also passes into the formation energies of charged states, and of those with a shallow or localised carrier."]}, "run_times": {"this_property": ["Our DFT code, r²SCAN single point, 5 runs: from 7 s (12 atoms, 72 k-points) to 1.9 min (96 atoms, 1 k-point, spin-polarised) on 4 vCPUs, summing to 6.0 min.", "Our DFT code, HSE06 single point with band energies (12 atoms, 36 k-points, bands at 8 k-points): 76 s on 16 vCPUs (AMD EPYC).", "Our DFT code, r²SCAN single point with band energies (12 atoms, 128 k-points, bands at 4 k-points): 14 s on 4 vCPUs (Intel Xeon 6975P-C).", "Our DFT code, r²SCAN DFPT Γ-point phonons, permittivity and Born charges with their ground state (12 atoms, 72 k-points, further k-points of its own for the field's response): 3.4 min on 4 vCPUs (Intel Xeon Platinum 8259CL).", "pydefect, finite-size charge corrections, 59 runs: 1 to 4 s each on 4 vCPUs, summing to 2.2 min.", "Its runs, timed or not, include those on the perfect crystal, and any on an element, but not those behind its hull of competing phases."]}}